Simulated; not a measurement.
{"formula": "Ba4AgSe3", "space_group": "Pmmm", "property": "relaxed structure and formation energy", "method": {"name": "r²SCAN+rVV10", "program": "dft"}, "notes": ["A learned potential took the relaxation's first steps, and DFT finished it. No distortion of lower symmetry was looked for, except any that an order of spins or orbitals brings, so the crystal may be unstable against one.", "The hull is built from a list of measured and predicted phases of these elements, in the same method. Most of those were relaxed by a learned potential and then loosely by DFT, which in a few left the potential's cell as it was.", "In our tests the cohesive energies of 22 transition metals missed by 0.4 eV per atom on average, and a compound carries its elements' errors in proportion.", "The states at the Fermi level are averaged over about 0.1 eV.", "A label such as Ba1 counts that element's sites, in the structure's order.", "The formation energy is relative to fcc Ag, bcc Ba and trigonal Se.", "Our list of phases has no other structure of this formula, so none was compared."], "caution": "Some of these results are doubtful; see the notes after them.", "structure": {"cell": {"a": 4.653, "b": 6.612, "c": 9.547}, "sites": [["Ag", "1a", 0, 0, 0], ["Ba", "1e", 0, 0.5, 0], ["Ba", "1g", 0, 0.5, 0.5], ["Ba", "2s", 0.5, 0, 0.261], ["Se", "1c", 0, 0, 0.5], ["Se", "2t", 0.5, 0.5, 0.2519]], "relaxed_in": "r²SCAN+rVV10", "before_relaxation": {"source": "a calculated one from the Open Quantum Materials Database", "space_group": "P2/m", "cell": {"a": 6.678, "b": 4.713, "c": 9.607, "beta": 90.56}, "sites": [["Ag", "1a", 0, 0, 0], ["Ba", "1d", 0.5, 0, 0], ["Ba", "1g", 0.5, 0, 0.5], ["Ba", "2n", 0.0031, 0.5, 0.7373], ["Se", "1c", 0, 0, 0.5], ["Se", "2n", 0.4968, 0.5, 0.2519]]}}, "values": {"formation_energy_eV_per_atom": -1.757, "energy_above_hull_meV_per_atom": 100, "cohesive_energy_eV_per_atom": 4.28, "band_gap_eV": 0.0, "states_at_fermi_level_per_eV_per_atom": 0.59, "unenhanced_sommerfeld_coefficient_mJ_per_K2_per_mol_of_atoms": 1.38, "density_g_per_cm3": 5.05, "volume_Å3_per_atom": 36.71, "magnetic_order": "ferromagnetic", "kind_of_order_is_decided_in_this_method": false, "net_moment_μB_per_formula_unit": 0.32, "dimensions_of_bonding": 3, "is_polar": false, "nearest_neighbours_Å": {"Ba–Se": 3.26, "Ag–Ba": 3.31}, "neighbours": {"Ag": "6 Ba (2 at 3.31 and 4 at 3.41 Å) [octahedron, angles 86 to 94°]", "Ba1": "2 Ag at 3.31 Å and 4 Se at 3.35 Å", "Ba2": "6 Se (2 at 3.31 and 4 at 3.32 Å) [BaSe₆ octahedron]", "Ba3": "4 Se (2 at 3.26 and 2 at 3.31 Å) and 2 Ag at 3.41 Å [BaSe₄, with angles of 91 and 177°]", "Se1": "6 Ba (4 at 3.26 and 2 at 3.31 Å)", "Se2": "6 Ba (2 at 3.31, 2 at 3.32 and 2 at 3.35 Å)"}, "lowest_mixture_of_other_formulas": [{"formula": "BaSe", "space_group": "Fm-3m", "share_of_atoms": 0.75, "formation_energy_eV_per_atom": -2.395, "structure_is_from": "the Materials Project"}, {"formula": "BaAg", "space_group": "Pnma", "share_of_atoms": 0.25, "formation_energy_eV_per_atom": -0.242, "structure_is_from": "the Materials Project"}], "energy_above_that_mixture_meV_per_atom": 100}, "notes_on_the_results": {"notes": ["The crystal's relaxation began in space group P2/m with 8 atoms in the primitive cell, and ended within 0.03 Å of the higher symmetry of space group Pmmm.", "Through its 4 Se, Ba1 shares edges with 4 Ba, and corners with 12 Ba (Ba–Se–Ba 91 to 180°). Through its 6 Se, Ba2 shares edges with 12 Ba, and corners with 6 Ba (Ba–Se–Ba 180°). Through its 4 Se, Ba3 shares edges with 5 Ba, and corners with 10 Ba (Ba–Se–Ba 91 to 180°). That count leaves out Ag.", "The magnetic order is undecided, since no order with opposed spins was tried. DFT often gives a metal weak moments that the real one lacks, so this one's may not be real."], "on_the_method": {"known_error": "On compounds with a large volume per atom in our tests, it missed measured formation enthalpies by 0.06 eV per atom and volumes by 1.7% on average. Its competing phases and elements may have used any of our builds. Put on one zero, their energies agreed within 0.13 meV per atom in nine of ten, but about one magnetic run in fifty ended in another state."}}, "run_times": {"relaxation_and_ground_state": ["The learned potential PET-MAD, first guess at the structure, which DFT may not use (8 atoms): 12 s on 4 vCPUs (AMD EPYC).", "r²SCAN+rVV10 single point, 2 runs (8 atoms): 8 s (32 k-points, spin-polarised) and 11 s (108 k-points, light settings) on 4 vCPUs (AMD EPYC).", "r²SCAN+rVV10 single point, 2 runs (8 atoms, 108 k-points, spin-polarised, light settings): 7 to 8 s each on 16 vCPUs (AMD EPYC).", "r²SCAN+rVV10 relaxation, 4 runs (8 atoms): from 24 s (320 k-points, 5 steps) to 89 s (320 k-points, spin-polarised, 7 steps) on 16 vCPUs, summing to 3.5 min.", "r²SCAN+rVV10 single point with band energies, 3 runs (8 atoms, 320 k-points, spin-polarised): from 18 s (bands at 9 k-points) to 33 s (bands at 234 k-points) on 16 vCPUs (AMD EPYC), summing to 75 s.", "Together these used 83 vCPU-minutes."]}}